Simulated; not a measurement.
{"series": "A surface atom takes its neighbour's end group and leaves with two (the earlier steps: 1 × F₂; the group that moves: F)", "what_changes": "the surface and its site", "about": "These values are gathered from the members' own records, and the series may have further members that aren't given here. A pair of members is compared in the methods that have both. The methods disagree on it if two put it in opposite orders, each by more than any stated margin, and it's otherwise too close to tell if one is within that margin. Signs are counted likewise. A percentage is null where the mean size is within the margin. Agreement between methods doesn't show that they're right.", "quantities": [{"quantity": "the largest rise on the whole way from the reactants to the products, any desorption included, in eV", "methods_and_checks": ["Plane-wave PAW DFT on slabs in the DFT code, with no zero-point terms. A learned potential proposed the structures, r²SCAN+rVV10 converged them, and any other method is a single point on those. Against seven measured activation energies of eliminations from silanes, halodisilanes and germanes in the gas, r²SCAN+rVV10 with zero-point terms was off by 0.18 eV on average (8%), and missed our mark on the changes between like reactions (0.28 eV off, or about 100% of their mean size). On those molecules ωB97M-V (7%) and CCSD(T) (5%) met our marks. Taking SiF₂, SiCl₂, GeCl₂ or GeBr₂ out of a whole dimer on a perfect (100) terrace needed about twice the energy that their measured desorption temperatures imply (2.1 eV or 93% more, for an assumed prefactor of 10¹⁴ per second), which missed our mark, so a real face probably loses them by another route. RPBE has no dispersion term, so can put a state that dispersion binds, as it does a large adsorbed molecule, far too high. The methods' agreement is therefore also counted without it."], "members": [{"member": "bare Ge(100), with buckled dimers (p(2×2)); Ge", "note": "Its own record lists a doubt. One of its states has partly filled levels, and so no true spin state.", "r²SCAN+rVV10": 3.29, "HSE06-D3(BJ)": 3.44, "rev-vdW-DF2": 2.37, "RPBE": 1.97}, {"member": "bare Si(100), with buckled dimers (p(2×2)); Si", "note": "Its own record lists a doubt.", "r²SCAN+rVV10": 4.77, "HSE06-D3(BJ)": 5.0, "rev-vdW-DF2": 4.08, "RPBE": 3.79}], "agreement": {"margin": 0.03, "all methods but RPBE": {"on_each_member's_sign": {"agree": 2, "disagree": 0}, "on_each_pair's_order": {"agree": 1, "disagree": 0}}, "all methods": {"on_each_member's_sign": {"agree": 2, "disagree": 0}, "on_each_pair's_order": {"agree": 1, "disagree": 0}}, "HSE06-D3(BJ) against r²SCAN+rVV10": {"on_each_member's_sign": {"agree": 2, "disagree": 0}, "on_each_pair's_order": {"agree": 1, "disagree": 0}, "mean_difference": 0.19, "mean_absolute_difference_as_percent_of_the_mean_size": 4.7, "mean_absolute_difference_in_changes_between_members_as_percent_of_their_mean_size": 5.4}, "rev-vdW-DF2 against r²SCAN+rVV10": {"on_each_member's_sign": {"agree": 2, "disagree": 0}, "on_each_pair's_order": {"agree": 1, "disagree": 0}, "mean_difference": -0.805, "mean_absolute_difference_as_percent_of_the_mean_size": 20.0, "mean_absolute_difference_in_changes_between_members_as_percent_of_their_mean_size": 15.5}, "RPBE against r²SCAN+rVV10": {"on_each_member's_sign": {"agree": 2, "disagree": 0}, "on_each_pair's_order": {"agree": 1, "disagree": 0}, "mean_difference": -1.15, "mean_absolute_difference_as_percent_of_the_mean_size": 28.5, "mean_absolute_difference_in_changes_between_members_as_percent_of_their_mean_size": 23.0}}}, {"quantity": "the reaction energy, in eV", "methods_and_checks": ["Plane-wave PAW DFT on slabs in the DFT code, with no zero-point terms. A learned potential proposed the structures, r²SCAN+rVV10 converged them, and any other method is a single point on those. Against seven measured activation energies of eliminations from silanes, halodisilanes and germanes in the gas, r²SCAN+rVV10 with zero-point terms was off by 0.18 eV on average (8%), and missed our mark on the changes between like reactions (0.28 eV off, or about 100% of their mean size). On those molecules ωB97M-V (7%) and CCSD(T) (5%) met our marks. Taking SiF₂, SiCl₂, GeCl₂ or GeBr₂ out of a whole dimer on a perfect (100) terrace needed about twice the energy that their measured desorption temperatures imply (2.1 eV or 93% more, for an assumed prefactor of 10¹⁴ per second), which missed our mark, so a real face probably loses them by another route. RPBE has no dispersion term, so can put a state that dispersion binds, as it does a large adsorbed molecule, far too high. The methods' agreement is therefore also counted without it."], "members": [{"member": "bare Ge(100), with buckled dimers (p(2×2)); Ge", "note": "Its own record lists a doubt. One of its states has partly filled levels, and so no true spin state.", "r²SCAN+rVV10": 3.29, "HSE06-D3(BJ)": 3.44, "rev-vdW-DF2": 2.37, "RPBE": 1.97}, {"member": "bare Si(100), with buckled dimers (p(2×2)); Si", "note": "Its own record lists a doubt.", "r²SCAN+rVV10": 4.77, "HSE06-D3(BJ)": 5.0, "rev-vdW-DF2": 4.08, "RPBE": 3.79}], "agreement": {"margin": 0.03, "all methods but RPBE": {"on_each_member's_sign": {"agree": 2, "disagree": 0}, "on_each_pair's_order": {"agree": 1, "disagree": 0}}, "all methods": {"on_each_member's_sign": {"agree": 2, "disagree": 0}, "on_each_pair's_order": {"agree": 1, "disagree": 0}}, "HSE06-D3(BJ) against r²SCAN+rVV10": {"on_each_member's_sign": {"agree": 2, "disagree": 0}, "on_each_pair's_order": {"agree": 1, "disagree": 0}, "mean_difference": 0.19, "mean_absolute_difference_as_percent_of_the_mean_size": 4.7, "mean_absolute_difference_in_changes_between_members_as_percent_of_their_mean_size": 5.4}, "rev-vdW-DF2 against r²SCAN+rVV10": {"on_each_member's_sign": {"agree": 2, "disagree": 0}, "on_each_pair's_order": {"agree": 1, "disagree": 0}, "mean_difference": -0.805, "mean_absolute_difference_as_percent_of_the_mean_size": 20.0, "mean_absolute_difference_in_changes_between_members_as_percent_of_their_mean_size": 15.5}, "RPBE against r²SCAN+rVV10": {"on_each_member's_sign": {"agree": 2, "disagree": 0}, "on_each_pair's_order": {"agree": 1, "disagree": 0}, "mean_difference": -1.15, "mean_absolute_difference_as_percent_of_the_mean_size": 28.5, "mean_absolute_difference_in_changes_between_members_as_percent_of_their_mean_size": 23.0}}}]}